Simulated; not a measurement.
{"formula": "InGaO3", "space_group": "R-3", "property": "Seebeck coefficient against doping and temperature", "of": {"carriers": "holes"}, "method": {"name": "Boltzmann equation at a constant relaxation time, on HSE06's bands with spin–orbit coupling, as our own script fitted them to its levels and r²SCAN's", "program": "The DFT code and BoltzTraP2 26.3.1"}, "notes": ["BoltzTraP2 interpolated the bands from 297 k-points that symmetry leaves distinct, and misses further points near the edges by about 3 meV.", "Each mass is that of one parabolic band with as many holes and the same conductivity or Seebeck coefficient.", "The values without an axis are for grains of all orientations side by side.", "While one sign of carrier conducts, the coefficient depends on how the relaxation time changes with energy, and not on its length. The second set of values has scattering in proportion to the density of states, which in doped crystals missed measurements by more, nearly always falling short, and sometimes had the wrong sign.", "Doping only moves the Fermi level in the static crystal's bands, which is crude at 10²¹ per cm³. Phonon drag and polarons are left out, and whether the crystal can be so doped or so heated isn't calculated.", "The remaining notes are on the crystal's structure and ground state.", "The gap of an oxide of Zn, Cd, In or tetravalent Sn in r²SCAN is often half the real one."], "caution": "Some of these results are doubtful; see the notes after them.", "structure": {"cell": {"a": 5.226, "c": 14.113}, "sites": [["In", "6c", 0, 0, 0.1382], ["Ga", "6c", 0, 0, 0.3504], ["O", "18f", 0.0223, 0.3797, 0.9216]], "relaxed_in": "r²SCAN", "starting_structure": "a calculated one from the Alexandria database"}, "values": {"net_doping_per_cm3": [1e+18, 1e+19, 1e+20, 1e+21], "seebeck_coefficient_microvolt_per_K": {"300 K": [766, 568, 370, 177], "600 K": [846, 648, 450, 254], "900 K": [894, 696, 497, 301]}, "seebeck_coefficient_with_scattering_by_density_of_states_microvolt_per_K": {"300 K": [728, 529, 332, 141], "600 K": [802, 604, 406, 210], "900 K": [853, 655, 457, 261]}, "seebeck_coefficient_by_axis_microvolt_per_K": {"a": {"300 K": [757, 559, 361, 169], "600 K": [842, 644, 446, 251], "900 K": [895, 696, 498, 302]}, "c": {"300 K": [778, 580, 382, 187], "600 K": [851, 652, 454, 258], "900 K": [893, 694, 496, 299]}}, "conductivity_over_relaxation_time_1e18_per_ohm_m_s": {"300 K": [0.011, 0.11, 1.1, 10], "600 K": [0.0079, 0.079, 0.78, 7.5], "900 K": [0.0061, 0.061, 0.61, 5.9]}, "conductivity_over_relaxation_time_by_axis_1e18_per_ohm_m_s": {"a": {"300 K": [0.0093, 0.093, 0.92, 8.3], "600 K": [0.0063, 0.063, 0.63, 5.9], "900 K": [0.0049, 0.049, 0.48, 4.7]}, "c": {"300 K": [0.014, 0.14, 1.4, 14], "600 K": [0.011, 0.11, 1.1, 11], "900 K": [0.0086, 0.086, 0.86, 8.3]}}, "fermi_level_below_the_valence_band_top_eV": {"300 K": [-0.18, -0.12, -0.06, 0.01], "600 K": [-0.41, -0.29, -0.17, -0.04], "900 K": [-0.66, -0.48, -0.3, -0.12]}, "conductivity_mass_in_electron_masses": {"300 K": [2.6, 2.6, 2.6, 2.8], "600 K": [3.6, 3.6, 3.6, 3.8], "900 K": [4.6, 4.6, 4.6, 4.8]}, "seebeck_mass_in_electron_masses": {"300 K": [8.3, 8.3, 8.2, 7.9], "600 K": [7.7, 7.7, 7.7, 7.6], "900 K": [7.4, 7.4, 7.4, 7.4]}, "highest_power_factor_over_relaxation_time_1e10_W_per_m_K2_s": {"300 K": 32, "600 K": 48, "900 K": 53}, "doping_at_that_power_factor_per_cm3": {"300 K": 1e+21, "600 K": 1e+21, "900 K": 1e+21}, "seebeck_coefficient_at_that_power_factor_microvolt_per_K": {"300 K": 177, "600 K": 254, "900 K": 301}, "gap_of_these_bands_eV": 3.42}, "ground_state": {"method": "r²SCAN", "program": "dft", "energy_above_hull_meV_per_atom": 44, "magnetic_order": "none"}, "notes_on_the_results": {"notes": ["The bands are r²SCAN's, corrected by a fit to HSE06's own levels at 42 k-points. Near the edges the fit misses a point that is left out of it by about 5 meV, on average.", "The bands have a gap of 3.42 eV, against a gap of 2.43 eV in r²SCAN with spin–orbit coupling.", "Within 0.3 eV of their top, the valence bands have maxima at a point near k = (0.32, −0.13, 0.13) (one valley), at the zone-boundary point k = (0, 0.5, 1) (3 valleys, 0.10 eV lower), at the zone-boundary point k = (0, 0.5, 1) (3 valleys, 0.17 eV lower), at a point near k = (0.04, 0.08, 0.6) (2 valleys, 0.23 eV lower) and further off at other points. Here k is in the reciprocal axes of the conventional cell. Valleys with a barrier of under 15 meV between them count as one.", "The highest power factor is sought among the dopings of 10¹⁷ to 10²¹ per cm³ that give the coefficient the carriers' own sign, and leave the Fermi level within 0.5 eV of the gap. At 300, 600 and 900 K it is still rising at one of those limits.", "The remaining notes are on the crystal's structure and ground state.", "The crystal lies 44 meV per atom above another structure of this formula, a measured one (COD 4031807) in space group P6_3/mmc."], "on_the_method": {"known_error": "In our only tests with gaps over 1 eV in r²SCAN, on three oxides and TiCoSb, whose gaps reach 2.2 eV, it fell short of all 14 measured coefficients, typically by a third."}}, "run_times": {"this_property": ["r²SCAN+SOC single point with band energies, 7 runs (10 atoms, 98 k-points): from 7 s (bands at 10 k-points) to 15 s (bands at 102 k-points) on 16 vCPUs (AMD EPYC), summing to 72 s.", "Gaussian-process model of a hybrid's correction to the bands, 3 runs: 1 to 2 s each on 4 vCPUs (Intel Xeon), summing to 5 s.", "HSE06+SOC single point with band energies, 2 runs (10 atoms, 50 k-points, light settings): 64 s (bands at 14 k-points) and 67 s (bands at 18 k-points) on 16 vCPUs (AMD EPYC).", "BoltzTraP2, band interpolation and Boltzmann transport (10 atoms, 10 bands, 297 irreducible k-points): 9 s on 4 vCPUs (Intel Xeon).", "BoltzTraP2, band interpolation and search for valleys (10 atoms, 10 bands, 297 irreducible k-points): 4 s on 4 vCPUs (Intel Xeon).", "Together these used 55 vCPU-minutes."]}}